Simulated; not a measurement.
{"formula": "Li2Cr2O7·2H2O", "space_group": "C2/c", "property": "infrared spectrum", "method": {"name": "r²SCAN, from the harmonic vibrations at Γ and the Born charges", "program": "dft", "known_error": "In our tests of r²SCAN on 200 measured infrared and Raman lines of 41 crystals, half of the frequencies were within 1.6% and nine in ten within 7%, soft ones worst, but no intensity was compared with a measurement."}, "notes": ["By symmetry, the optical modes are 23Ag + 25Bg, seen in Raman spectra alone; and 25Au + 26Bu, seen in infrared spectra alone.", "Only a few kinds of bond are examined in naming a mode's motion, so it may also stretch others.", "The lines are at their harmonic, transverse frequencies. Stability away from Γ wasn't calculated. Intensities are areas, averaged over directions and for a mole of the formula as it's written. A relative one has the largest as 100, and is null where symmetry forbids the line. Brackets give the direction of the field that is absorbed. Only the main shares of the kinetic energy are given.", "Harmonic stretches of bonds to H lie several per cent above the real ones.", "The remaining notes are on the crystal's structure and ground state.", "In a chromate or an alkali metal's vanadate, the gap in r²SCAN can be too wide, as four were by 15 to 23% in our tests."], "caution": "The crystal's structure or ground state is in some doubt; see the notes after the results.", "structure": {"cell": {"a": 7.443, "b": 7.714, "c": 12.672, "beta": 95.91}, "sites": [["Li", "4c", 0.25, 0.25, 0], ["Li", "4e", 0, 0.7333, 0.25], ["Cr", "8f", 0.1283, 0.366, 0.3602], ["O", "4e", 0, 0.4645, 0.25], ["O", "8f", 0.0053, 0.298, 0.0584], ["O", "8f", 0.1027, 0.1164, 0.8697], ["O", "8f", 0.2456, 0.208, 0.3192], ["O", "8f", 0.2388, 0.0125, 0.0861], ["H", "8f", 0.0025, 0.0671, 0.6013], ["H", "8f", 0.1706, 0.0143, 0.8513]], "relaxed_in": "r²SCAN", "starting_structure": "a calculated one from the Materials Project"}, "values": {"infrared_active_lines": 51, "strongest_line_cm-1": 3549, "its_intensity_km_per_mol": 1696, "total_intensity_km_per_mol": 11049, "highest_polar_longitudinal_frequency_cm-1": 3572, "lines": [{"frequency_cm-1": 47, "symmetry": "Bu (⊥ b)", "relative_intensity": 0, "raman_active": false, "kinetic_energy": "O 68%, Cr 28%"}, {"frequency_cm-1": 50, "symmetry": "Bg", "relative_intensity": null, "raman_active": true, "kinetic_energy": "O 72%, Cr 28%"}, {"frequency_cm-1": 53, "symmetry": "Ag", "relative_intensity": null, "raman_active": true, "kinetic_energy": "O 57%, Cr 40%"}, {"frequency_cm-1": 62, "symmetry": "Bg", "relative_intensity": null, "raman_active": true, "kinetic_energy": "O 55%, Cr 42%"}, {"frequency_cm-1": 64, "symmetry": "Au (∥ b)", "relative_intensity": 0, "raman_active": false, "kinetic_energy": "O 72%, Cr 24%"}, {"frequency_cm-1": 78, "symmetry": "Bg", "relative_intensity": null, "raman_active": true, "kinetic_energy": "O 64%, Cr 35%"}, {"frequency_cm-1": 84, "symmetry": "Ag", "relative_intensity": null, "raman_active": true, "kinetic_energy": "O 77%, Cr 21%"}, {"frequency_cm-1": 90, "symmetry": "Bu (⊥ b)", "relative_intensity": 0, "raman_active": false, "kinetic_energy": "O 92%"}, {"frequency_cm-1": 91, "symmetry": "Au (∥ b)", "relative_intensity": 1, "raman_active": false, "kinetic_energy": "O 81%"}, {"frequency_cm-1": 94, "symmetry": "Ag", "relative_intensity": null, "raman_active": true, "kinetic_energy": "O 91%"}, {"frequency_cm-1": 96, "symmetry": "Bg", "relative_intensity": null, "raman_active": true, "kinetic_energy": "O 94%"}, {"frequency_cm-1": 106, "symmetry": "Bg", "relative_intensity": null, "raman_active": true, "kinetic_energy": "O 86%"}, {"frequency_cm-1": 113, "symmetry": "Bu (⊥ b)", "relative_intensity": 0, "raman_active": false, "kinetic_energy": "O 96%"}, {"frequency_cm-1": 115, "symmetry": "Au (∥ b)", "relative_intensity": 0, "raman_active": false, "kinetic_energy": "O 85%"}, {"frequency_cm-1": 126, "symmetry": "Ag", "relative_intensity": null, "raman_active": true, "kinetic_energy": "O 74%, Cr 25%"}, {"frequency_cm-1": 157, "symmetry": "Bu (⊥ b)", "relative_intensity": 2, "raman_active": false, "kinetic_energy": "O 67%, Li 16%", "motion": "shifts H₂O groups"}, {"frequency_cm-1": 158, "symmetry": "Bg", "relative_intensity": null, "raman_active": true, "kinetic_energy": "O 76%", "motion": "shifts H₂O groups"}, {"frequency_cm-1": 171, "symmetry": "Au (∥ b)", "relative_intensity": 2, "raman_active": false, "kinetic_energy": "O 68%, Li 18%", "motion": "shifts H₂O groups"}, {"frequency_cm-1": 191, "symmetry": "Bu (⊥ b)", "relative_intensity": 13, "raman_active": false, "kinetic_energy": "Li 64%, O 28%"}, {"frequency_cm-1": 194, "symmetry": "Bg", "relative_intensity": null, "raman_active": true, "kinetic_energy": "Li 66%, O 26%"}, {"frequency_cm-1": 200, "symmetry": "Bu (⊥ b)", "relative_intensity": 0, "raman_active": false, "kinetic_energy": "O 56%, Li 32%"}, {"frequency_cm-1": 204, "symmetry": "Ag", "relative_intensity": null, "raman_active": true, "kinetic_energy": "O 81%"}, {"frequency_cm-1": 212, "symmetry": "Ag", "relative_intensity": null, "raman_active": true, "kinetic_energy": "O 83%", "motion": "shifts H₂O groups"}, {"frequency_cm-1": 212, "symmetry": "Au (∥ b)", "relative_intensity": 0, "raman_active": false, "kinetic_energy": "O 89%", "motion": "shifts H₂O groups"}, {"frequency_cm-1": 214, "symmetry": "Bg", "relative_intensity": null, "raman_active": true, "kinetic_energy": "O 82%", "motion": "shifts H₂O groups"}, {"frequency_cm-1": 223, "symmetry": "Bu (⊥ b)", "relative_intensity": 0, "raman_active": false, "kinetic_energy": "O 84%"}, {"frequency_cm-1": 227, "symmetry": "Au (∥ b)", "relative_intensity": 9, "raman_active": false, "kinetic_energy": "O 76%"}, {"frequency_cm-1": 231, "symmetry": "Ag", "relative_intensity": null, "raman_active": true, "kinetic_energy": "O 86%"}, {"frequency_cm-1": 234, "symmetry": "Ag", "relative_intensity": null, "raman_active": true, "kinetic_energy": "O 80%", "motion": "shifts H₂O groups"}, {"frequency_cm-1": 237, "symmetry": "Au (∥ b)", "relative_intensity": 0, "raman_active": false, "kinetic_energy": "O 78%"}, {"frequency_cm-1": 241, "symmetry": "Bg", "relative_intensity": null, "raman_active": true, "kinetic_energy": "O 82%"}, {"frequency_cm-1": 246, "symmetry": "Bu (⊥ b)", "relative_intensity": 1, "raman_active": false, "kinetic_energy": "O 64%, Li 19%"}, {"frequency_cm-1": 248, "symmetry": "Au (∥ b)", "relative_intensity": 0, "raman_active": false, "kinetic_energy": "O 68%, Cr 16%"}, {"frequency_cm-1": 249, "symmetry": "Ag", "relative_intensity": null, "raman_active": true, "kinetic_energy": "O 82%"}, {"frequency_cm-1": 249, "symmetry": "Bg", "relative_intensity": null, "raman_active": true, "kinetic_energy": "O 63%, Li 22%"}, {"frequency_cm-1": 271, "symmetry": "Bu (⊥ b)", "relative_intensity": 10, "raman_active": false, "kinetic_energy": "Li 82%, O 15%"}, {"frequency_cm-1": 274, "symmetry": "Au (∥ b)", "relative_intensity": 8, "raman_active": false, "kinetic_energy": "Li 78%, O 19%"}, {"frequency_cm-1": 301, "symmetry": "Bu (⊥ b)", "relative_intensity": 15, "raman_active": false, "kinetic_energy": "Li 79%, O 20%"}, {"frequency_cm-1": 311, "symmetry": "Bu (⊥ b)", "relative_intensity": 12, "raman_active": false, "kinetic_energy": "Li 78%"}, {"frequency_cm-1": 316, "symmetry": "Au (∥ b)", "relative_intensity": 0, "raman_active": false, "kinetic_energy": "Li 72%, O 19%"}, {"frequency_cm-1": 340, "symmetry": "Bg", "relative_intensity": null, "raman_active": true, "kinetic_energy": "O 94%"}, {"frequency_cm-1": 343, "symmetry": "Au (∥ b)", "relative_intensity": 0, "raman_active": false, "kinetic_energy": "Li 83%"}, {"frequency_cm-1": 346, "symmetry": "Bu (⊥ b)", "relative_intensity": 2, "raman_active": false, "kinetic_energy": "O 91%"}, {"frequency_cm-1": 368, "symmetry": "Au (∥ b)", "relative_intensity": 2, "raman_active": false, "kinetic_energy": "O 80%"}, {"frequency_cm-1": 371, "symmetry": "Ag", "relative_intensity": null, "raman_active": true, "kinetic_energy": "O 77%"}, {"frequency_cm-1": 373, "symmetry": "Bu (⊥ b)", "relative_intensity": 8, "raman_active": false, "kinetic_energy": "O 68%, Cr 25%"}, {"frequency_cm-1": 382, "symmetry": "Bg", "relative_intensity": null, "raman_active": true, "kinetic_energy": "O 73%, Cr 25%"}, {"frequency_cm-1": 394, "symmetry": "Bu (⊥ b)", "relative_intensity": 0, "raman_active": false, "kinetic_energy": "O 84%"}, {"frequency_cm-1": 396, "symmetry": "Ag", "relative_intensity": null, "raman_active": true, "kinetic_energy": "O 83%"}, {"frequency_cm-1": 397, "symmetry": "Au (∥ b)", "relative_intensity": 0, "raman_active": false, "kinetic_energy": "O 79%"}, {"frequency_cm-1": 399, "symmetry": "Bg", "relative_intensity": null, "raman_active": true, "kinetic_energy": "O 81%"}, {"frequency_cm-1": 402, "symmetry": "Bg", "relative_intensity": null, "raman_active": true, "kinetic_energy": "O 85%"}, {"frequency_cm-1": 403, "symmetry": "Au (∥ b)", "relative_intensity": 2, "raman_active": false, "kinetic_energy": "O 72%"}, {"frequency_cm-1": 404, "symmetry": "Bu (⊥ b)", "relative_intensity": 0, "raman_active": false, "kinetic_energy": "O 82%"}, {"frequency_cm-1": 406, "symmetry": "Ag", "relative_intensity": null, "raman_active": true, "kinetic_energy": "O 70%, Cr 18%"}, {"frequency_cm-1": 421, "symmetry": "Ag", "relative_intensity": null, "raman_active": true, "kinetic_energy": "Li 53%, O 39%"}, {"frequency_cm-1": 428, "symmetry": "Bg", "relative_intensity": null, "raman_active": true, "kinetic_energy": "Li 72%, O 24%"}, {"frequency_cm-1": 432, "symmetry": "Au (∥ b)", "relative_intensity": 13, "raman_active": false, "kinetic_energy": "Li 61%, O 32%"}, {"frequency_cm-1": 438, "symmetry": "Bu (⊥ b)", "relative_intensity": 0, "raman_active": false, "kinetic_energy": "Li 74%, O 22%"}, {"frequency_cm-1": 513, "symmetry": "Ag", "relative_intensity": null, "raman_active": true, "kinetic_energy": "H 85%", "motion": "turns H₂O groups"}, {"frequency_cm-1": 520, "symmetry": "Bg", "relative_intensity": null, "raman_active": true, "kinetic_energy": "H 89%", "motion": "turns H₂O groups"}, {"frequency_cm-1": 525, "symmetry": "Bu (⊥ b)", "relative_intensity": 49, "raman_active": false, "kinetic_energy": "H 86%", "motion": "turns H₂O groups"}, {"frequency_cm-1": 537, "symmetry": "Au (∥ b)", "relative_intensity": 0, "raman_active": false, "kinetic_energy": "H 69%, O 18%", "motion": "turns H₂O groups"}, {"frequency_cm-1": 586, "symmetry": "Ag", "relative_intensity": null, "raman_active": true, "kinetic_energy": "O 55%, Cr 37%"}, {"frequency_cm-1": 588, "symmetry": "Au (∥ b)", "relative_intensity": 3, "raman_active": false, "kinetic_energy": "O 51%, Cr 34%"}, {"frequency_cm-1": 665, "symmetry": "Au (∥ b)", "relative_intensity": 0, "raman_active": false, "kinetic_energy": "H 95%", "motion": "turns H₂O groups"}, {"frequency_cm-1": 680, "symmetry": "Bu (⊥ b)", "relative_intensity": 64, "raman_active": false, "kinetic_energy": "H 79%, O 16%", "motion": "turns H₂O groups"}, {"frequency_cm-1": 683, "symmetry": "Ag", "relative_intensity": null, "raman_active": true, "kinetic_energy": "H 97%", "motion": "turns H₂O groups"}, {"frequency_cm-1": 694, "symmetry": "Bg", "relative_intensity": null, "raman_active": true, "kinetic_energy": "H 86%", "motion": "turns H₂O groups"}, {"frequency_cm-1": 712, "symmetry": "Bu (⊥ b)", "relative_intensity": 44, "raman_active": false, "kinetic_energy": "H 91%", "motion": "turns H₂O groups"}, {"frequency_cm-1": 745, "symmetry": "Bg", "relative_intensity": null, "raman_active": true, "kinetic_energy": "H 91%", "motion": "turns H₂O groups"}, {"frequency_cm-1": 783, "symmetry": "Ag", "relative_intensity": null, "raman_active": true, "kinetic_energy": "H 88%", "motion": "turns H₂O groups"}, {"frequency_cm-1": 789, "symmetry": "Au (∥ b)", "relative_intensity": 0, "raman_active": false, "kinetic_energy": "H 85%", "motion": "turns H₂O groups"}, {"frequency_cm-1": 806, "symmetry": "Bu (⊥ b)", "relative_intensity": 41, "raman_active": false, "kinetic_energy": "O 68%, Cr 16%", "motion": "stretches Cr–O"}, {"frequency_cm-1": 860, "symmetry": "Bg", "relative_intensity": null, "raman_active": true, "kinetic_energy": "O 72%, Cr 17%", "motion": "stretches Cr–O"}, {"frequency_cm-1": 953, "symmetry": "Bg", "relative_intensity": null, "raman_active": true, "kinetic_energy": "O 89%", "motion": "stretches Cr–O"}, {"frequency_cm-1": 954, "symmetry": "Bu (⊥ b)", "relative_intensity": 9, "raman_active": false, "kinetic_energy": "O 91%", "motion": "stretches Cr–O"}, {"frequency_cm-1": 964, "symmetry": "Ag", "relative_intensity": null, "raman_active": true, "kinetic_energy": "O 79%, Cr 20%", "motion": "stretches Cr–O"}, {"frequency_cm-1": 965, "symmetry": "Au (∥ b)", "relative_intensity": 24, "raman_active": false, "kinetic_energy": "O 80%, Cr 20%", "motion": "stretches Cr–O"}, {"frequency_cm-1": 984, "symmetry": "Ag", "relative_intensity": null, "raman_active": true, "kinetic_energy": "O 69%, Cr 31%", "motion": "stretches Cr–O"}, {"frequency_cm-1": 987, "symmetry": "Bg", "relative_intensity": null, "raman_active": true, "kinetic_energy": "O 66%, Cr 33%", "motion": "stretches Cr–O"}, {"frequency_cm-1": 991, "symmetry": "Bu (⊥ b)", "relative_intensity": 12, "raman_active": false, "kinetic_energy": "O 68%, Cr 30%", "motion": "stretches Cr–O"}, {"frequency_cm-1": 994, "symmetry": "Au (∥ b)", "relative_intensity": 34, "raman_active": false, "kinetic_energy": "O 70%, Cr 29%", "motion": "stretches Cr–O"}, {"frequency_cm-1": 1023, "symmetry": "Bu (⊥ b)", "relative_intensity": 47, "raman_active": false, "kinetic_energy": "O 69%, Cr 30%", "motion": "stretches Cr–O"}, {"frequency_cm-1": 1028, "symmetry": "Ag", "relative_intensity": null, "raman_active": true, "kinetic_energy": "O 73%, Cr 26%", "motion": "stretches Cr–O"}, {"frequency_cm-1": 1034, "symmetry": "Bg", "relative_intensity": null, "raman_active": true, "kinetic_energy": "O 71%, Cr 27%", "motion": "stretches Cr–O"}, {"frequency_cm-1": 1042, "symmetry": "Au (∥ b)", "relative_intensity": 0, "raman_active": false, "kinetic_energy": "O 70%, Cr 27%", "motion": "stretches Cr–O"}, {"frequency_cm-1": 1659, "symmetry": "Bg", "relative_intensity": null, "raman_active": true, "kinetic_energy": "H 93%", "motion": "bends H₂O groups"}, {"frequency_cm-1": 1659, "symmetry": "Ag", "relative_intensity": null, "raman_active": true, "kinetic_energy": "H 93%", "motion": "bends H₂O groups"}, {"frequency_cm-1": 1663, "symmetry": "Bu (⊥ b)", "relative_intensity": 0, "raman_active": false, "kinetic_energy": "H 93%", "motion": "bends H₂O groups"}, {"frequency_cm-1": 1664, "symmetry": "Au (∥ b)", "relative_intensity": 27, "raman_active": false, "kinetic_energy": "H 93%", "motion": "bends H₂O groups"}, {"frequency_cm-1": 3515, "symmetry": "Bg", "relative_intensity": null, "raman_active": true, "kinetic_energy": "H 96%", "motion": "stretches O–H symmetrically"}, {"frequency_cm-1": 3518, "symmetry": "Bu (⊥ b)", "relative_intensity": 2, "raman_active": false, "kinetic_energy": "H 95%", "motion": "stretches O–H"}, {"frequency_cm-1": 3519, "symmetry": "Ag", "relative_intensity": null, "raman_active": true, "kinetic_energy": "H 95%", "motion": "stretches O–H"}, {"frequency_cm-1": 3522, "symmetry": "Au (∥ b)", "relative_intensity": 77, "raman_active": false, "kinetic_energy": "H 95%", "motion": "stretches O–H"}, {"frequency_cm-1": 3549, "symmetry": "Bg", "relative_intensity": null, "raman_active": true, "kinetic_energy": "H 93%", "motion": "stretches O–H antisymmetrically"}, {"frequency_cm-1": 3549, "symmetry": "Bu (⊥ b)", "relative_intensity": 100, "raman_active": false, "kinetic_energy": "H 93%", "motion": "stretches O–H antisymmetrically"}, {"frequency_cm-1": 3550, "symmetry": "Ag", "relative_intensity": null, "raman_active": true, "kinetic_energy": "H 93%", "motion": "stretches O–H antisymmetrically"}, {"frequency_cm-1": 3551, "symmetry": "Au (∥ b)", "relative_intensity": 10, "raman_active": false, "kinetic_energy": "H 93%", "motion": "stretches O–H"}]}, "ground_state": {"method": "r²SCAN", "program": "dft", "energy_above_hull_meV_per_atom": 0, "magnetic_order": "none"}, "notes_on_the_results": {"notes": ["The Born charges, as means over directions and each element's atoms, are 1.30 for Li, 2.98 for Cr, −1.20 for O and 0.56 for H. A line's dipole needn't follow from the mean Born charges, since their principal values run from 0.82 to 1.65 for Li, from 2.53 to 3.63 for Cr, from −3.88 to −0.39 for O and from 0.21 to 1.01 for H.", "The remaining notes are on the crystal's structure and ground state.", "Learned potentials relaxed some other structures of this formula and put them higher, and DFT didn't calculate them, so one may still be lower."]}, "run_times": {"this_property": ["r²SCAN DFPT Γ-point phonons, permittivity and Born charges with their ground state (34 atoms, 30 k-points, further k-points of its own for the field's response): 1.8 min on 16 vCPUs (Intel Xeon)."]}}